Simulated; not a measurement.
{"formula": "MgCdTe2", "space_group": "Pmc2_1", "property": "lattice thermal conductivity", "of": {"temperature_K": 600}, "method": {"name": "the phonons' Boltzmann equation with three-phonon, four-phonon and isotope scattering, and wave-like tunnelling between branches, on forces from r²SCAN+rVV10", "program": "The DFT code, phono3py 4.13 and FourPhonon 1.3, with our own scripts for the force constants", "known_error": "In our tests near 300 K, some in PBEsol, crystals that were too anharmonic for this method or had imaginary modes came out at 0.3 to 4 times the measured value."}, "notes": ["Mg and Cd are ordered here on sites with like surroundings, over which a real sample may mix them at random. The conductivity is the ordered model's. Scattering by disorder is left out, so the disordered alloy's may be several times lower, above all where it mixes unlike masses.", "Wavevectors q are in the reciprocal axes of the conventional cell.", "The values leave out spin–orbit coupling.", "The remaining notes are on the crystal's structure and ground state.", "The gap in r²SCAN+rVV10 is typically 20 to 30% too narrow, by our tests.", "With spin–orbit coupling a gap in r²SCAN+rVV10 is usually too narrow, so it needn't be nearer the real one than the gap without."], "caution": "Some of these results are doubtful; see the notes after them.", "structure": {"cell": {"a": 4.588, "b": 7.908, "c": 7.498}, "sites": [["Mg", "2a", 0, 0.1665, 0], ["Cd", "2b", 0.5, 0.3332, 0.4986], ["Te", "2a", 0, 0.1639, 0.6283], ["Te", "2b", 0.5, 0.3293, 0.1211]], "relaxed_in": "r²SCAN+rVV10", "starting_structure": "a calculated one from the Alexandria database"}, "values": {"conductivity_W_per_m_K": null}, "ground_state": {"method": "r²SCAN+rVV10", "program": "dft", "energy_above_hull_meV_per_atom": 4, "magnetic_order": "none"}, "notes_on_the_results": {"notes": ["The conductivity isn't settled, since in displacements as large as thermal motion's at 600 K the cubic forces are 33.9% of the harmonic ones, and we trust force constants of the lattice at rest only up to 30%. Its phonons' widths are on average 3.8% of their frequencies. The fitted force constants give no imaginary phonon.", "The solution itself came to 1.70 W/(m K), as a mean over directions. That and the figures below may be far off, and count as no values. In our tests, crystals that were too anharmonic mostly came out at 0.4 to 0.9 times their measured conductivities, but CuI at 4 times. The force constants were fitted to the forces in 178 randomly displaced supercells, with Born charges found by perturbation theory with r²SCAN.", "By direction, the solution came to 1.88 W/(m K) along a, 1.58 along b and 1.63 along c.", "The heat capacity is 1.20 MJ/(m³ K). In displacements as large as classical thermal motion's, the cubic forces are 34% of the harmonic ones. The strongest bonds set that figure, which says little of a loosely held atom. Over all the modes, most of which carry little heat, the phonons' widths are on average 3.8% of their frequencies, and would be 1.6% without four-phonon scattering. Four-phonon collisions make 36% of the scattering of those that carry the heat.", "Half of the heat is carried by phonons below 24 cm⁻¹, and nine tenths below 64, in a spectrum that reaches 280 and whose widest gap runs from 158 to 236. Half is carried by free paths of over 41 nm, in modes that hold 0.95% of the heat capacity. Half is carried by phonons that are faster than 1.5 km/s, and half by those that live longer than 25 ps. These medians follow whichever modes still carry the heat, so more scattering can raise them.", "By frequency, 38% of the heat is carried below 20 cm⁻¹, and from there, in steps of 10 cm⁻¹, the shares are 23, 13, 8, 6, 3, 2 and 2%, with 4% above 90. By branch, counted from the lowest at each wavevector, the first 6 carry 24, 30, 16, 5, 4 and 3%, and the other 18 together 18%.", "These are the 8 modes with the largest shares of the heat on this mesh of 1,377 wavevectors, each with its number of equivalent wavevectors, its frequency, speed and lifetime, and their joint share: branch 3 at q = (1/17, 0, 0), ×2, 15 cm⁻¹, 3.4 km/s, 100 ps, 2.5%; branch 2 at q = (1/17, 1/9, 1/9), ×8, 14 cm⁻¹, 1.8 km/s, 99 ps, 2.4%; branch 2 at q = (0, 1/9, 1/9), ×4, 12 cm⁻¹, 1.8 km/s, 130 ps, 2.0%; branch 3 at q = (0, 1/9, 0), ×2, 16 cm⁻¹, 3.3 km/s, 68 ps, 1.9%; branch 3 at q = (0, 0, 1/9), ×2, 19 cm⁻¹, 3.7 km/s, 48 ps, 1.9%; branch 2 at q = (1/17, 0, 1/9), ×4, 12 cm⁻¹, 1.9 km/s, 120 ps, 1.8%; branch 3 at q = (1/17, 0, 1/9), ×4, 22 cm⁻¹, 3.3 km/s, 38 ps, 1.8%; branch 3 at q = (1/17, 1/9, 0), ×4, 21 cm⁻¹, 3.2 km/s, 40 ps, 1.8%. The modes nearest Γ also stand for the longer waves that the mesh misses, so their shares, and those of the lowest frequencies, depend on the mesh. The four-phonon rates are sampled at random, so the lifetime and share of a mode that is scattered mostly that way can be far off.", "It would be 71% higher without four-phonon scattering, 1% higher with one isotope of each element, and 1% lower by relaxation times, which treat every collision as resisting the flow. Tunnelling between modes gives 5% of it, or 0.08 W/(m K), which is left out of the shares of the heat above. Tunnelling isn't calculated again for any figure in grains, with one isotope or without four-phonon scattering. Our own correction for the longest sound waves, which phono3py's mesh samples poorly, gives 11% of the conductivity. In grains of 100 nm, whose walls scatter every phonon, it is 1.13 W/(m K), or 66% as much.", "A separate calculation of its harmonic spectrum, by frozen waves, found no imaginary mode at its own wavevectors."]}, "run_times": {"this_property": ["Drawing of randomly displaced supercells: 1 s on 4 vCPUs (AMD EPYC).", "r²SCAN+rVV10 single point, 134 runs: from 7 s (40 atoms, 4 k-points) to 19 s (40 atoms, 8 k-points) on 16 vCPUs (AMD EPYC), summing to 27 min.", "r²SCAN+rVV10 single point, 48 runs: from 11 s to 23 s (both of those: 24 atoms, 2×2×2 k-mesh) on 4 vCPUs (AMD EPYC), summing to 13 min.", "r²SCAN DFPT permittivity and Born charges with their ground state (8 atoms, 54 k-points, 128-point k-mesh for the density and further k-points of its own for the field's response): 57 s on 16 vCPUs (AMD EPYC).", "phono3py and FourPhonon, phonon Boltzmann transport with three-phonon scattering and randomly sampled four-phonon processes, after a fit of force constants to given forces (8 atoms, 1,377 three-phonon q-points): 3.6 min on 16 vCPUs (Intel Xeon).", "Together these used 9.3 vCPU-hours."]}}